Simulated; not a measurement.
{"formula": "Mg2Ir5GaB2", "space_group": "P4/mbm", "property": "relaxed structure and formation energy", "method": {"name": "r²SCAN", "program": "our DFT code", "known_error": "On alloys and other crystals with few anions or none in our tests, it missed measured formation enthalpies by 0.05 eV per atom and volumes by 1.5% on average. Its competing phases and elements may have used one too. Put on one zero, their energies agreed within 0.13 meV per atom in nine of ten, but about one magnetic run in fifty ended in another state."}, "notes": ["A learned potential took the relaxation's first steps, and DFT finished it. No distortion of lower symmetry was looked for, except any that an order of spins or orbitals brings, so the crystal may be unstable against one.", "The values with spin–orbit coupling rest on a further run, with no atom moved. All the others leave it out. In our tests on six compounds, our DFT code and VASP differed by 0.01 eV per atom on average in the coupling's effect on the formation energy.", "The hull is built from a list of measured and predicted phases of these elements, in the same method. Most of those were relaxed by a learned potential and then loosely by DFT, which in a few left the potential's cell as it was.", "In our tests the cohesive energies of 22 transition metals missed by 0.4 eV per atom on average, and a compound carries its elements' errors in proportion.", "The states at the Fermi level are averaged over about 0.1 eV.", "A label such as Ir1 counts that element's sites, in the structure's order.", "Our list of phases has no other structure of this formula, so none was compared."], "values": {"formation_energy_eV_per_atom": -0.585, "energy_above_hull_meV_per_atom": 0, "cohesive_energy_eV_per_atom": 6.01, "band_gap_eV": 0.0, "states_at_fermi_level_per_eV_per_atom": 0.22, "unenhanced_sommerfeld_coefficient_mJ_per_K2_per_mol_of_atoms": 0.53, "density_g_per_cm3": 14.15, "volume_Å3_per_atom": 12.92, "magnetic_order": "none", "formation_energy_with_spin_orbit_eV_per_atom": -0.562, "band_gap_with_spin_orbit_eV": 0.0, "states_at_fermi_level_with_spin_orbit_per_eV_per_atom": 0.22, "dimensions_of_bonding": 3, "is_polar": false, "nearest_neighbours_Å": {"Ir–B": 2.16, "Ir–Ga": 2.58, "Mg–B": 2.63}, "neighbours": {"Mg": "3 B (1 at 2.63 and 2 at 2.88 Å), 10 Ir (2 at 2.76, 4 at 2.81 and 4 at 2.94 Å) and 2 Mg at 2.93 Å", "Ir1": "4 B at 2.22 Å, 4 Mg at 2.76 Å and 6 Ir (4 at 2.77 and 2 at 2.93 Å)", "Ir2": "2 B at 2.16 Å (85° apart), 2 Ga at 2.58 Å, 6 Ir at 2.77 to 3.01 Å and 4 Mg (2 at 2.81 and 2 at 2.94 Å)", "Ga": "8 Ir at 2.58 Å and 2 Ga at 2.93 Å", "B": "6 Ir (4 at 2.16 and 2 at 2.22 Å) and 3 Mg (1 at 2.63 and 2 at 2.88 Å)"}, "shortest_distances_of_other_pairs_Å": {"Mg–Ga": 3.46}, "lowest_mixture_of_other_formulas": [{"formula": "Mg6Ir11B6", "space_group": "Pmmm", "share_of_atoms": 0.664, "formation_energy_eV_per_atom": -0.522, "structure_is_by_analogy": true}, {"formula": "MgIr4Ga3", "space_group": "R-3m", "share_of_atoms": 0.213, "formation_energy_eV_per_atom": -0.534, "structure_is_by_analogy": true}, {"formula": "Ir9Ga3B4", "space_group": "P-62c", "share_of_atoms": 0.107, "formation_energy_eV_per_atom": -0.336, "structure_is_by_analogy": true}, {"formula": "Ir", "share_of_atoms": 0.016}], "energy_above_that_mixture_meV_per_atom": -88}, "structure": {"cell": {"a": 9.399, "c": 2.926}, "sites": [["Mg", "4g", 0.1762, 0.6762, 0], ["Ir", "2c", 0, 0.5, 0.5], ["Ir", "8j", 0.0717, 0.2147, 0.5], ["Ga", "2a", 0, 0, 0], ["B", "4g", 0.3742, 0.8742, 0]], "relaxed_in": "r²SCAN", "before_relaxation": {"source": "a calculated one from the Materials Project", "space_group": "P4/mbm", "cell": {"a": 9.494, "c": 2.941}, "sites": [["Mg", "4g", 0.1751, 0.6751, 0], ["Ir", "2c", 0, 0.5, 0.5], ["Ir", "8j", 0.0719, 0.2148, 0.5], ["Ga", "2a", 0, 0, 0], ["B", "4g", 0.3731, 0.8731, 0]]}}, "notes_on_the_results": {"notes": ["The formation energy is relative to hcp Mg, fcc Ir, α-Ga and α-rhombohedral B.", "The relaxed crystal is itself among the listed phases, one from the Materials Project, and the Materials Project or the COD lists a sample in its space group.", "No lower state came from starting with parallel spins.", "Its electrons could fill whole bands, but these overlap the next by at least 1.89 eV."]}, "run_times": {"relaxation_and_ground_state": ["Our DFT code, r²SCAN single point, 4 runs (20 atoms): from 16 s (126 k-points, light settings) to 26 s (126 k-points, spin-polarised, light settings) on 4 vCPUs (AMD EPYC), summing to 82 s.", "Our DFT code, r²SCAN single point (20 atoms, 352 k-points): 12 s on 16 vCPUs (AMD EPYC).", "Our DFT code, r²SCAN relaxation, 2 runs (20 atoms): 13 s (144 k-points, 5 steps) and 17 s (352 k-points, 3 steps) on 16 vCPUs (AMD EPYC).", "Our DFT code, r²SCAN single point with band energies (20 atoms, 162 k-points, bands at 114 k-points): 14 s on 16 vCPUs (AMD EPYC).", "Our DFT code, r²SCAN single point with density of states (20 atoms, 90 k-points, 720-point k-mesh for the density of states): 15 s on 16 vCPUs (AMD EPYC).", "Our DFT code, r²SCAN+SOC single point with density of states (20 atoms, 90 k-points, 720-point k-mesh for the density of states): 50 s on 16 vCPUs (AMD EPYC).", "Together these used 38 vCPU-minutes."]}}